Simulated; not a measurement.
{"formula": "Ba3Au4In4", "space_group": "Immm", "property": "electric field gradients and quadrupole couplings", "method": {"name": "r²SCAN", "program": "dft", "known_error": "These runs use's own PAW data, which differ from the ground state's."}, "notes": ["The gradients are for atoms at rest. Vzz is the tensor's principal value of largest size. A coupling is the size of eQVzz/h, for the isotope's tabulated quadrupole moment Q (Stone, IAEA, INDC(NDS)-0833, 2021). A site's number counts its element's sites in the structure's order.", "Spin–orbit coupling is left out, which can move the gradients at and beside Au and In. In our tests it moved some heavy elements' by next to nothing, and Bi's in Bi₂Se₃ by over half."], "caution": "Some of these results are doubtful; see the notes after them.", "values": {"sites": {"Ba1": {"Vzz_1e21_V_per_m2": -5.78, "asymmetry": 0.61, "isotope": "137Ba", "quadrupole_coupling_size_MHz": 33.0, "highest_NQR_line_MHz": 17.5}, "Ba2": {"Vzz_1e21_V_per_m2": -8.82, "asymmetry": 0.29, "isotope": "137Ba", "quadrupole_coupling_size_MHz": 50.4, "highest_NQR_line_MHz": 25.5}, "Au1": {"Vzz_1e21_V_per_m2": -36.8, "asymmetry": 0.63, "Vzz_axis": "along c", "isotope": "197Au", "quadrupole_coupling_size_MHz": 487, "highest_NQR_line_MHz": 259}, "Au2": {"Vzz_1e21_V_per_m2": 17.9, "asymmetry": 0.56, "Vzz_axis": "along c", "isotope": "197Au", "quadrupole_coupling_size_MHz": 237, "highest_NQR_line_MHz": 125}, "In": {"Vzz_1e21_V_per_m2": 5.51, "asymmetry": 0.76, "isotope": "115In", "quadrupole_coupling_size_MHz": 103, "highest_NQR_line_MHz": 16.3}}}, "structure": {"cell": {"a": 4.656, "b": 8.087, "c": 16.004}, "sites": [["Ba", "2a", 0, 0, 0], ["Ba", "4j", 0.5, 0, 0.3812], ["Au", "4h", 0, 0.2025, 0.5], ["Au", "4i", 0, 0, 0.2206], ["In", "8l", 0, 0.3076, 0.324]], "relaxed_in": "r²SCAN", "starting_structure": "a calculated one from the Alexandria database"}, "ground_state": {"method": "r²SCAN", "program": "dft", "energy_above_hull_meV_per_atom": 13, "magnetic_order": "none"}, "notes_on_the_results": {"notes": ["By Löwdin's projections in the DFT code, Au1's d orbitals hold 9.69 electrons, and dxy + dx²−y² − (dxz + dyz)/2 − dz² is +0.03, with z along the axis of Vzz; Au2's d orbitals hold 9.62 electrons, and dxy + dx²−y² − (dxz + dyz)/2 − dz² is −0.05, with z along the axis of Vzz. These counts move charge from anions to cations, so they compare only between sites with like neighbours, and to about 0.03 electron. A positive imbalance makes Vzz more positive, but uneven p orbitals, which aren't counted, often outweigh it.", "The gradient at Au1 and Au2 is less sure than the known error says. Those of linear gold(I) were 11 to 38% too small, and those of square-planar gold(III) up to 1.9 mm/s off, most of all where the measured one is near zero.", "At Ba1, Ba2 and In, a coarser mesh of k-points may change the gradient by up to a quarter, or by 0.04 × 10²¹ V/m² where it is small."]}, "run_times": {"this_property": ["r²SCAN single point with electric field gradients (11 atoms, 648 k-points): 45 s on 4 vCPUs (Intel Xeon).", "r²SCAN single point with electric field gradients on a coarser k-mesh as a check (11 atoms, 288 k-points): 74 s on 4 vCPUs (Intel Xeon).", "r²SCAN single point (11 atoms, 288 k-points): 54 s on 4 vCPUs (AMD EPYC).", "Together these used 12 vCPU-minutes."]}}